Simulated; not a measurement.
{"property": "migration barrier of a dopant or an impurity", "host": "Al2O3", "host_structure": "θ-phase", "guest": "S", "defect": "interstitial S", "charge": 0, "unpaired_electrons": 0, "choice_of_charge": "A rough first look in r²SCAN tried the charges +2, 0 and −2. This one was taken as the lowest of those over part of the gap. It needn't be the stable one at a given Fermi level.", "definition": "The highest point of the lowest path that was found on which the guest can travel without end in at least one direction, counted from the defect's lowest form (a form is a relaxed local minimum), at a fixed charge and spin. As for diffusion in equilibrium, the path needn't pass through that form, though a guest that starts there has to get out of it first. The guest may take a host atom's site while that atom stays beside it (within 3.3 Å for the lowest form, unless the path has a lower one, and about 4.7 Å on the way, or 0.3 Å more in the larger cell). It leaves out the energy to form the defect, and any trapping at others.", "method": "Plane-wave PAW DFT in our DFT code, on the host's r²SCAN lattice, with the supercell fixed and all atoms free. Forms were relaxed from many starts and joined by climbing-image elastic bands, in r²SCAN at 420 eV, in 100 sites with one mean-value k-point. The search then went on from its low forms and hops in 240 sites with the Γ point. In all it took 103 relaxations and 74 bands in r²SCAN. r²SCAN's barrier is from single points on the deciding structures, at 520 eV with one mean-value k-point. HSE06's adds to each of those the change from r²SCAN to HSE06 in the 100-site cell, where both relaxed the forms and the bands. HSE06 had no search of its own. The barrier has no spin polarisation. Single points at 420 eV, with the searches' k-points, then tested the lowest form and the highest saddle against r²SCAN's triplet and, if that lay under 2.5 eV above, against a start with opposite spins. Warnings about magnetism can come from those. There is no zero-point, thermal, spin–orbit or added dispersion term.", "known_errors": "Against measured barriers of interstitials, r²SCAN missed 13 in covalent semiconductors, mostly silicon, by 0.11 eV on average (at worst 0.75 too low); 5 of H, Li and He in TiO₂, SnO₂ and In₂O₃ by 0.42 eV on average (at worst 1.15 too low); and 10 loosely measured ones, most in nitrides, by 0.43 eV on average (at worst 1.15 too low). HSE06 did about as well. None was of a halogen or in HfO₂, ZrO₂ or Al₂O₃, and a measured barrier can include trapping or be along a harder direction. The search can miss a lower form or path. A second one, with other random starts and twice the effort, moved 3 of 97 barriers by over 0.1 eV. VASP, on the same structures, came within 0.02 eV of 18 r²SCAN barriers of closed-shell defects in hosts with a gap, on average, and 0.11 at worst.", "migration_barrier_eV": {"r2SCAN": 0.08, "HSE06": 0.02}, "r2SCAN_barrier_is_for_travel": "along [0 1 0]", "directions": {"about": "These are r²SCAN's as relaxed, and those by extent count from form A. Directions and planes are in the conventional cell, and stand for their equivalents, which together may span more dimensions than one path does. All but the lowest had a lighter search, and so are upper bounds.", "r2SCAN_barriers_by_extent_of_travel_eV": {"along [0 1 0]": 0.08, "within the (2 0 -1) plane": 2.51, "in all three dimensions": 3.01}}, "path": {"about": "Structures and energies here are r²SCAN's as relaxed, before the final single points, and energies count from form A. A letter stands for all of a form's copies by symmetry, and a hop may be taken either way. Up to five of the lowest forms are listed, with those on the path. Other atoms than those named may lie well off their sites.", "forms": {"A": {"r2SCAN_energy_eV": 0.0, "is": "S between the sites. Nearest to the guest are 1 O at 1.68 Å."}, "B": {"r2SCAN_energy_eV": 0.01, "is": "S on a site of O, with a displaced O atom 1.6 Å from it. Nearest to the guest are 1 O at 1.55 Å."}, "C": {"r2SCAN_energy_eV": 0.85, "is": "S 0.7 Å from a site of O, with a displaced O atom 1.6 Å from it. Nearest to the guest are 1 O at 1.59 Å."}, "D": {"r2SCAN_energy_eV": 1.6, "is": "S 0.9 Å from a site of O. Nearest to the guest are 1 O at 1.59 Å."}, "E": {"r2SCAN_energy_eV": 1.69, "is": "S 0.9 Å from a site of O, with a displaced O atom 1.6 Å from it. Nearest to the guest are 1 O at 1.63 Å."}}, "hops": [{"hop": 1, "between": ["A", "A"], "largest_moves": "S by 1.5 Å", "r2SCAN_energies_along_it_eV": [0.0, 0.08, 0.0, -0.02, 0.0], "is_the_highest": true}], "a_sequence_of_hops_that_repeats": [1], "at_the_highest_saddle": "Nearest to the guest are 1 O at 1.62 Å."}, "r2SCAN_as_relaxed_by_sites_in_the_supercell_eV": {"100": 0.24, "240": 0.08, "100, for the larger cell's form and saddle": 0.24}, "structures": {"about": "The cells are the host's r²SCAN ones. The atoms are those within 4.5 Å of the guest, in Å from it, as r²SCAN relaxed them. The saddle needn't lie beside the lowest form.", "space_group": "C2/m (12)", "conventional_cell_ang": [[11.807, 0.0, 0.0], [0.0, 2.909, 0.0], [-1.365, 0.0, 5.451]], "supercell_ang": [[2.729, 8.728, -10.903], [2.729, -8.728, -10.903], [-13.171, 0.0, 5.451]], "lowest_form": ["S 0.00 0.00 0.00", "O -1.40 -0.47 0.80", "O 1.72 0.95 -0.80", "Al -1.43 -0.44 -1.58", "Al 1.76 0.96 1.07", "Al -1.46 1.08 1.86", "O 0.48 1.04 2.42", "O 1.60 -2.00 -0.79", "O -0.05 -0.51 -2.68", "Al 1.75 -1.89 0.97", "Al 1.86 -0.54 -1.96", "O -1.11 2.48 0.61", "Al -1.38 2.40 -1.13", "O -2.39 1.00 -1.52", "O 0.46 -1.91 2.28", "Al -1.41 -2.00 1.80", "O 2.74 -0.48 1.35", "O -2.32 -1.92 -1.51", "O -0.09 2.39 -2.42", "O -1.51 -0.45 3.17", "O -1.02 -3.36 0.54", "Al 1.77 2.44 -1.87", "O -3.25 1.04 1.41", "Al 0.32 -0.44 3.71", "Al -1.37 -3.37 -1.19", "O 2.71 2.42 1.33", "O 1.92 0.97 -3.27", "Al 0.10 0.95 -3.90", "O 3.66 -0.52 -1.58", "O -3.23 -1.96 1.40", "O 1.41 3.86 -0.68", "O -0.09 -3.38 -2.45", "Al -4.09 -0.47 1.05", "O -1.52 2.48 3.10", "O 1.93 -1.96 -3.27", "Al 1.77 -3.44 -1.86", "Al 0.09 -1.94 -3.91", "Al 1.79 3.88 1.04", "Al 0.35 2.45 3.70", "Al -1.36 3.94 1.68"], "highest_saddle": ["S 0.00 0.00 0.00", "O 1.36 0.00 -0.87", "Al 1.34 0.00 1.71", "O -1.79 1.46 0.86", "O -1.79 -1.46 0.86", "Al -1.81 1.42 -0.94", "Al -1.81 -1.42 -0.94", "O -0.07 0.00 2.73", "Al 1.36 1.56 -1.82", "Al 1.36 -1.56 -1.82", "O -0.54 1.48 -2.30", "O -0.54 -1.48 -2.30", "Al -1.99 0.00 2.03", "O -2.80 0.00 -1.30", "O 0.96 2.89 -0.53", "O 0.96 -2.89 -0.53", "O 2.27 -1.46 1.56", "O 2.27 1.46 1.56", "Al 1.29 2.88 1.21", "Al 1.29 -2.88 1.21", "O 1.43 0.00 -3.18", "Al -0.40 0.00 -3.67", "O 3.17 1.51 -1.37", "O 3.17 -1.51 -1.37", "O 0.00 2.88 2.48", "O 0.00 -2.88 2.48", "Al -1.87 2.93 1.91", "Al -1.87 -2.93 1.91", "O -3.78 0.00 1.65", "Al 4.00 0.00 -1.01", "O -2.02 1.46 3.33", "O -2.02 -1.46 3.33", "O -2.78 2.87 -1.28", "O -2.78 -2.87 -1.28", "Al -0.20 1.44 3.96", "Al -0.20 -1.44 3.96", "O 4.39 0.00 0.71", "O 1.43 2.96 -3.04", "O 1.43 -2.96 -3.04"]}, "warnings_in_any_run_including_those_set_aside": {"cutoff_below_recommended": "The cutoff of 420 eV is below the recommended 500 eV.", "neb_end_point": "The first end point is at least 0.008 eV higher than another geometry on the same side of the energy maximum, so the barrier from this end point is underestimated.", "barrier_in_doubt": "The path is highest at an end point, so it has no barrier, to the accuracy of force_tolerance."}, "run_times": ["a first look at one charge, with several r²SCAN relaxations side by side, in our DFT code (101 atoms): 237 s on 16 vCPUs (AMD EPYC).", "a stretch of the search, which is many r²SCAN relaxations and elastic bands, in our DFT code, 2 runs (101 to 241 atoms): 1,785 to 4,481 s each on 16 vCPUs (AMD EPYC).", "r²SCAN single point, in our DFT code, 2 runs (101 atoms): 14 to 15 s each on 16 vCPUs (AMD EPYC).", "r²SCAN single point, at the higher cutoff and on the finer mesh, in our DFT code, 2 runs (241 atoms): 32 to 35 s each on 16 vCPUs (AMD EPYC).", "relaxations in r²SCAN and then in HSE06, in our DFT code (101 atoms): 71 s on 16 vCPUs (AMD EPYC).", "elastic bands in r²SCAN and then in HSE06, with their ends' relaxations, in our DFT code (101 atoms): 241 s on 16 vCPUs (AMD EPYC).", "HSE06 single point, in our DFT code (101 atoms): 39 s on 16 vCPUs (AMD EPYC).", "r²SCAN single points that test a closed shell against spin-polarised states, in our DFT code, 3 runs (101 to 241 atoms): 37 to 93 s each on 16 vCPUs (AMD EPYC)."]}